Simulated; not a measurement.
{"formula": "Ni2CuSb", "space_group": "Fm-3m", "property": "Mössbauer parameters", "of": {"nucleus": "121Sb"}, "method": {"name": "r²SCAN", "program": "dft", "known_error": "In our tests its isomer shifts missed 16 measured ones by 0.5 mm/s on average, and its quadrupole couplings missed 83 measured ones of various elements, three of them Sb's, by 10% in the median."}, "notes": ["The parameters are for atoms at rest. Velocities are for the γ ray of 37.13 keV.", "The isomer shift is against InSb, from the density at the nucleus by a straight line that is fitted to the measured shifts of 16 sites. In our tests that line put InSb itself at +0.47 mm/s, and not at zero. How well it ranks similar crystals hasn't been tested.", "The values leave out spin–orbit coupling."], "values": {"sites": {"Sb": {"isomer_shift_mm_per_s": 3.28, "quadrupole_coupling_mm_per_s": 0}}}, "structure": {"cell": {"a": 5.924}, "sites": [["Ni", "8c", 0.25, 0.25, 0.25], ["Cu", "4a", 0, 0, 0], ["Sb", "4b", 0.5, 0.5, 0.5]], "relaxed_in": "r²SCAN", "starting_structure": "a calculated one from the Materials Project"}, "ground_state": {"method": "r²SCAN", "program": "dft", "energy_above_hull_meV_per_atom": 67, "magnetic_order": "none"}, "notes_on_the_results": {"notes": ["By Löwdin's projections, Sb's valence shell holds 1.57 s and 3.83 p electrons. These counts move charge from anions to cations, so they compare only between sites with like neighbours, and to about 0.03 electron. In a few test crystals an s electron was worth about −19 mm/s of shift, and a p electron +1."]}, "run_times": {"this_property": ["r²SCAN single point with electric field gradients, 2 runs (4 atoms): 10 s (20×20×20 k-mesh) and 20 s (27×27×27 k-mesh) on 4 vCPUs (AMD EPYC).", "r²SCAN single point (4 atoms, 16×16×16 k-mesh): 7 s on 4 vCPUs (AMD EPYC).", "Together these used 2.5 vCPU-minutes."]}}